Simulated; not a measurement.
{"formula": "Ca2MgIn3", "space_group": "Fmmm", "property": "optical response and colour of a metal", "method": {"name": "r²SCAN", "program": "dft", "known_error": "In our tests on 21 metals, its reflectance near 633 nm missed the measured one by 4 percentage points in the median, but by 19 to 28 in copper, TiN and AuAl₂, and in an earlier test by 38 in VN."}, "notes": ["The spectrum is that of independent particles, without local fields or spin–orbit coupling. The free electrons' damping isn't calculated, but taken as 0.1 eV. The transitions between bands are smeared by 0.1 eV, and their lifetimes, which would smooth peaks and dips, are left out.", "A reflectance is a flat surface's at normal incidence, and the colour is that of its mirror reflection in daylight. They and ε are means over polarisations. The film is free-standing and has that mean ε, and the sunlight is AM1.5G. The sphere is far smaller than the wavelength, and a value for a range is a mean over photon energy.", "The lowest plasmon is taken as the first energy at which ε₁ rises through zero with an ε₂ under 2, or under 5 if that zero is sharp. The strongest peak of energy loss can lie far higher. Over 8 eV ε₁ often grazes zero, so the plasmon can be many eV wide, and another zero could have counted. Its energy hasn't been tested against measurement."], "structure": {"cell": {"a": 7.478, "b": 9.97, "c": 17.287}, "sites": [["Ca", "8f", 0.25, 0.25, 0.25], ["Ca", "8g", 0.249, 0, 0], ["Mg", "8i", 0, 0, 0.3326], ["In", "8i", 0, 0, 0.1681], ["In", "16m", 0, 0.2491, 0.4158]], "relaxed_in": "r²SCAN", "starting_structure": "a calculated one from the Alexandria database"}, "values": {"unscreened_plasma_energy_of_free_electrons_eV": 3.72, "least_unscreened_plasma_energy_over_polarisations_eV": 2.99, "polarisation_of_plasmon_and_onset": "along a", "lowest_plasmon_eV": 11.31, "interband_onset_eV": null, "reflectance_percent": {"450 nm": 57, "550 nm": 63, "633 nm": 63, "650 nm": 63}, "permittivity_at_633_nm": {"ε1": -9.2, "ε2": 22}, "interband_ε2": {"0.5 eV": 102, "0.75 eV": 36, "1 eV": 16, "1.25 eV": 22, "1.5 eV": 27, "2 eV": 21, "3 eV": 12, "5 eV": 3.9}, "plasmonic_quality_−ε1/ε2_at_633_nm": 0.42, "colour_CIELAB": {"L*": 83, "a*": -1, "b*": 5, "C*": 5}, "sunlight_absorbed_by_an_opaque_piece_percent": 36, "daylight_through_a_10_nm_film_percent": 25, "width_of_hyperbolic_range_eV": 0.14, "absorption_of_a_small_sphere_in_water_um2_per_um3": {"400 to 700 nm": 20, "700 to 1350 nm": 4.2}, "mean_interband_ε2_from_800_to_2500_nm": 33}, "ground_state": {"method": "r²SCAN", "program": "dft", "energy_above_hull_meV_per_atom": 37, "magnetic_order": "none"}, "notes_on_the_results": {"notes": ["The free electrons' plasma energy is 3.72 eV (4.2 along a, 3.9 along b and 3.0 along c). The plasmon is given for light polarised along a, where the crystal conducts best. With the transitions between bands, the lowest plasmon lies at 11.31 eV, where that polarisation's ε₁ rises through zero and ε₂, with the free electrons' part, is 0.32.", "Up to 8 eV, the mean ε₂ of the transitions between bands has a local peak of 28 at 1.6 eV. For light polarised along a, the ε₂ of the transitions between bands is already over 1 at 0.3 eV, the lowest energy that is looked at, so no onset is given. A clear window, in which it stays under 1 just above the plasmon, is looked for only where the plasmon lies under 5 eV.", "At 633 nm, by axis, ε is −5.3 + 11i along a, −11 + 28i along b and −11 + 28i along c. Depending on the polarisation, it reflects 56% along a, 67% along b and 67% along c, a contrast of 11 points.", "The absorption of a small sphere of it in water has no strong, clear peak between 0.5 and 5 eV, but rises to 119 μm² per μm³ by 5 eV. The sphere's plasmon needs ε₁ near −3.5 and a small ε₂.", "From 1.09 eV to 1.23 eV the crystal is hyperbolic: ε₁ is negative for one polarisation and positive for another, and in both larger in size than ε₂. The loss matters least at 1.16 eV, where ε is −36 + 17i along a, 20 + 16i along b and 17 + 19i along c. Its lower end is set by the positive ε₁, and just beyond it ε is 12 + 13i along b. Its upper end is set by the positive ε₁, and just beyond it ε is 25 + 26i along b."]}, "run_times": {"this_property": ["r²SCAN single point with independent-particle optics (12 atoms, 189 k-points, 180 bands, k·p interpolation between the k-points): 2.5 min on 4 vCPUs (AMD EPYC)."]}}